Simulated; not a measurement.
{"formula": "ZrNiPdAl5", "space_group": "I4mm", "property": "orbital make-up of the electronic states", "method": {"name": "r²SCAN, with Löwdin's projections of the states", "program": "our DFT code", "known_error": "In our tests on 61 crystals, our DFT code and VASP agreed within 0.05 eV on a centre and 1 point on a share nine times in ten, but another choice of orbitals often changes a share by 10 to 60% of itself, and typically moves a centre by 0.1 eV, or by 0.3 for an early metal's d and 0.7 for a metal's p."}, "notes": ["Our DFT code projects the states on free atoms' orbitals, made orthogonal by Löwdin's method, and our own script averages over energy, so counts and shares are approximate.", "A shell's centre is the mean energy of the middle 80% of its filled states, over all its element's atoms, and its marks are the means around their 10% and 90% points. Its count includes its share of the bonds, so a formally empty shell has one too.", "Energies are from the Fermi level, and states are counted down to −12 eV, or −17 for Zr 4d and Al 3p. A shell may have gaps between its marks, so its centre is a mean and needn't be a level. Weight in a distant band can pull a mark far out, and the centre too.", "Densities of states are of both spins, and are converged to about 5%, except beside narrow peaks and in dips. Those at the Fermi level are averaged over about 0.1 eV, so beside a steep edge they take in its tail.", "The rest of the states lies in shells that aren't named, such as most elements' outer s, or in no orbital, as between the atoms. Most metals' empty p shells aren't projected on, so their neighbours' counts and shares take in part of that weight."], "values": {"filled_shells": {"Zr 4d": {"electrons_per_atom": 3.6, "centre_eV": -2.29, "lower_mark_eV": -5.5, "upper_mark_eV": -0.5}, "Ni 3d": {"electrons_per_atom": 9.0, "centre_eV": -2.19, "lower_mark_eV": -3.6, "upper_mark_eV": -1.1}, "Pd 4d": {"electrons_per_atom": 9.3, "centre_eV": -4.61, "lower_mark_eV": -6.3, "upper_mark_eV": -2.4}, "Al 3p": {"electrons_per_atom": 2.2, "centre_eV": -3.93, "lower_mark_eV": -7.9, "upper_mark_eV": -1.1}}, "states_at_the_fermi_level_per_eV_per_atom": 0.22, "mean_states_per_eV_per_atom_in_ranges_from_the_fermi_level": {"−1.5 to 0 eV": 0.44, "−0.3 to 0 eV": 0.29, "0 to 0.3 eV": 0.19, "0 to 1.5 eV": 0.27}, "shares_at_the_fermi_level_percent": {"Al 3p": 36, "Ni 3d": 23, "Zr 4d": 18, "Pd 4d": 9, "the rest": 13}, "states_at_the_fermi_level_per_eV_per_atom_of_its_element": {"Zr 4d": 0.33, "Ni 3d": 0.41, "Pd 4d": 0.16, "Al 3p": 0.13}}, "structure": {"cell": {"a": 4.051, "c": 14.771}, "sites": [["Zr", "2a", 0, 0, 0], ["Ni", "2a", 0, 0, 0.2347], ["Pd", "2a", 0, 0, 0.7585], ["Al", "2a", 0, 0, 0.4973], ["Al", "4b", 0, 0.5, 0.1424], ["Al", "4b", 0, 0.5, 0.3561]], "relaxed_in": "r²SCAN", "starting_structure": "a calculated one from the Open Quantum Materials Database"}, "ground_state": {"method": "r²SCAN", "program": "our DFT code", "energy_above_hull_meV_per_atom": 16, "magnetic_order": "none"}, "notes_on_the_results": {"notes": ["Within 1.5 eV of the Fermi level the density of states, per eV and atom and averaged over about 0.1 eV, is highest (0.65) at the lower end of that range. Within 1.5 eV of the Fermi level it is lowest (0.19) at +0.15 eV."]}, "run_times": {"this_property": ["Our DFT code, r²SCAN single point with density of states (8 atoms, 9×9×9 k-mesh, 17×17×17 k-mesh for the density of states): 24 s on 16 vCPUs (AMD EPYC)."]}}